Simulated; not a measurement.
{"formula": "K2TeBr4", "space_group": "I4/mmm", "property": "spin–orbit splittings at the band edges", "method": {"name": "r²SCAN with spin–orbit coupling", "program": "dft", "known_error": "In our tests on 11 semiconductors with no atom heavier than tellurium, r²SCAN's split-off energies were typically 5% under the measured ones (in Carrier and Wei, arXiv:cond-mat/0403409), while its gaps are usually too narrow, and its spin splittings have had only one test against measurement (Sakano et al., arXiv:1205.3005)."}, "notes": ["The bands, and so the gap, were made self-consistent with spin–orbit coupling, with no atom moved.", "The crystal has an inversion, which with time reversal keeps every level twofold, so no band's spins are split.", "Coordinates of k are in the reciprocal axes of the conventional cell.", "The remaining notes are on the crystal's structure and ground state.", "The gap of a halide in r²SCAN+rVV10 is typically 25 to 35% too narrow, by our tests."], "values": {"r²SCAN_gap_without_the_coupling_eV": 1.91, "r²SCAN_gap_with_the_coupling_eV": 1.92, "valence_top_at": "zone-boundary point k = (0, 0, 1)", "conduction_bottom_at": "near k = (0.54, 0, 0)", "valence_spin_splitting_meV": 0, "valence_spin_splitting_coefficient_α_eV_Å": 0, "conduction_spin_splitting_meV": 0, "conduction_spin_splitting_coefficient_α_eV_Å": 0}, "structure": {"cell": {"a": 7.632, "c": 8.272}, "sites": [["K", "4d", 0, 0.5, 0.25], ["Te", "2a", 0, 0, 0], ["Br", "8h", 0.2559, 0.2559, 0]], "relaxed_in": "r²SCAN+rVV10", "starting_structure": "a calculated one from the Alexandria database"}, "ground_state": {"method": "r²SCAN+rVV10", "program": "dft", "energy_above_hull_meV_per_atom": 45, "magnetic_order": "none"}, "notes_on_the_results": {"notes": ["Without the coupling, neither edge is a threefold level that lies clear of the other bands, so no split-off energy is given."]}, "run_times": {"this_property": ["r²SCAN single point, 2 runs (7 atoms): 6 s (45 k-points) and 14 s (192 k-points) on 4 vCPUs (Intel Xeon).", "r²SCAN single point with band energies, 3 runs (7 atoms, 45 k-points): from 11 s (bands at 15 k-points) to 15 s (bands at 35 k-points) on 4 vCPUs (Intel Xeon), summing to 40 s.", "r²SCAN+SOC single point with band energies (7 atoms, 45 k-points, with a search for the band edges over many further k-points): 8 s on 16 vCPUs (Intel Xeon).", "Together these used 6.1 vCPU-minutes."]}}